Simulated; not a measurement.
{"formula": "NiGa2MoO6", "space_group": "C2/c", "property": "relaxed structure and formation energy", "method": {"name": "r²SCAN+U (U = 2.4 eV on Ni and 2.7 eV on Mo)", "program": "our DFT code", "known_error": "On oxides and halides with a U in our tests, it missed measured formation enthalpies by 0.03 eV per atom and volumes by 1% on average. Its competing phases and elements may have used any of our builds. Put on one zero, their energies agreed within 0.13 meV per atom in nine of ten, but about one magnetic run in fifty ended in another state."}, "notes": ["A learned potential took the relaxation's first steps, and DFT finished it. No distortion of lower symmetry was looked for, except any that an order of spins or orbitals brings, so the crystal may be unstable against one.", "The hull is built from a list of measured and predicted phases of these elements, in the same method. Most of those were relaxed by a learned potential and then loosely by DFT, which in a few left the potential's cell as it was.", "The energies of the metals with a U, and of O₂, F₂ and Cl₂, each have a shift that is fitted to measured formation enthalpies.", "A label such as O1 counts that element's sites, in the structure's order.", "The formation energy is relative to Ni's fitted energy, α-Ga, Mo's fitted energy and O₂'s fitted energy.", "Our list of phases has no other structure of this formula, so none was compared.", "In r²SCAN+U, our DFT code puts Mo₂O₃, of which our lists have no measured sample, 0.2 eV per Mo below a mixture of Mo and MoO₂, with the metal at its fitted energy. VASP, whose U acts on other orbitals, puts it 0.1 eV above. So the energy of a reaction in which trivalent Mo changes its valence is unsure by a few tenths of an eV per Mo, which can bear on the energy above the hull. The U also works against Mo–Mo bonds, and removes the pairs of MoO₂'s measured structure.", "Its gap is called direct or indirect in the zone of the magnetic cell, which is twice as large as the crystal's primitive cell and folds its bands.", "The gap in r²SCAN+U may be too narrow, but a U on Mo or W can also open a gap in a crystal that is really a metal.", "r²SCAN+U can choose the wrong magnetic order, or give one to a crystal that really has none."], "caution": "Some of these results are doubtful; see the notes after them.", "structure": {"cell": {"a": 9.694, "b": 8.983, "c": 5.239, "beta": 100.25}, "sites": [["Ni", "4e", 0, 0.0857, 0.25], ["Ga", "8f", 0.1931, 0.4062, 0.3062], ["Mo", "4e", 0, 0.7346, 0.25], ["O", "8f", 0.1101, 0.2534, 0.1059], ["O", "8f", 0.1136, 0.0927, 0.6258], ["O", "8f", 0.1353, 0.4196, 0.6254]], "relaxed_in": "r²SCAN+U (U = 2.4 eV on Ni and 2.7 eV on Mo)", "before_relaxation": {"source": "a calculated one from the Alexandria database", "space_group": "C2/c", "cell": {"a": 9.817, "b": 9.105, "c": 5.307, "beta": 100.35}, "sites": [["Ni", "4e", 0, 0.086, 0.25], ["Ga", "8f", 0.1934, 0.406, 0.3068], ["Mo", "4e", 0, 0.7338, 0.25], ["O", "8f", 0.1104, 0.2535, 0.1078], ["O", "8f", 0.1133, 0.0925, 0.625], ["O", "8f", 0.1356, 0.4201, 0.6258]]}}, "values": {"formation_energy_eV_per_atom": -1.92, "energy_above_hull_meV_per_atom": 62, "band_gap_eV": 1.78, "gap_is_direct": true, "least_direct_gap_eV": 1.78, "density_g_per_cm3": 5.77, "volume_Å3_per_atom": 11.22, "magnetic_order": "antiferromagnetic", "kind_of_order_is_decided_in_this_method": false, "net_moment_μB_per_formula_unit": 0.0, "dimensions_of_bonding": 3, "is_polar": false, "nearest_neighbours_Å": {"Ga–O": 1.82, "Mo–O": 1.98, "Ni–O": 2.07}, "neighbours": {"Ni": "6 O (2 at 2.07, 2 at 2.08 and 2 at 2.11 Å) [NiO₆ octahedron, angles 81 to 96°]", "Ga": "4 O (1 at 1.82, 1 at 1.84 and 2 at 1.86 Å) [GaO₄ tetrahedron, angles 106 to 116°]", "Mo": "6 O (2 at 1.98, 2 at 2.07 and 2 at 2.09 Å) [MoO₆ octahedron, angles 83 to 97°]", "O1": "1 Ga at 1.82 Å, 1 Mo at 1.98 Å and 1 Ni at 2.07 Å", "O2": "1 Ga at 1.84 Å, 1 Mo at 2.07 Å and 2 Ni at 2.08 and 2.11 Å", "O3": "2 Ga at 1.86 Å (114° apart) and 1 Mo at 2.09 Å"}, "shortest_distances_of_other_pairs_Å": {"Ni–Ni": 3.04, "Ni–Mo": 3.08, "Ga–Ga": 3.12, "Ga–Mo": 3.41, "Ni–Ga": 3.42}, "lowest_mixture_of_other_formulas": [{"formula": "NiGa2O4", "space_group": "P4_122", "share_of_atoms": 0.7, "formation_energy_eV_per_atom": -1.951, "structure_is_from": "OQMD"}, {"formula": "MoO2", "space_group": "P4_2/mnm", "share_of_atoms": 0.3, "formation_energy_eV_per_atom": -2.052, "structure_is_from": "the Materials Project"}], "energy_above_that_mixture_meV_per_atom": 62}, "notes_on_the_results": {"notes": ["Through its 6 O, Ni shares edges with 2 Ni and 3 Mo, and corners with 6 Ga. Through its 4 O, Ga shares corners with 3 Ni, 2 Ga (Ga–O–Ga 114°) and 4 Mo. Through its 6 O, Mo shares edges with 3 Ni, and corners with 8 Ga.", "The magnetic order is undecided, since the lowest states are too close to rank with confidence.", "In rougher runs, whose k-points may differ, another magnetic order lies only 0.7 meV per Ni or Mo atom above the one that is given, and has a gap in r²SCAN+U that is about 0.3 eV narrower.", "In its magnetic order, a distortion strains the crystal by up to 0.3% and shifts atoms by up to 0.01 Å, which is averaged out in the structure that is given.", "Occupations of the d shells' natural orbitals, out of 1 for each spin, with U = 2.7 eV on Mo and 2.4 eV on Ni: Ni, majority 1.00 × 4, 0.99 and minority 1.00 × 3, 0.14 × 2; Mo, majority 0.98 × 2, 0.36, 0.33, 0.28 and minority 0.33, 0.30, 0.20, 0.14, 0.12.", "The electrons with a U may settle in several states, and this is the lowest that a search found in this cell."]}, "run_times": {"relaxation_and_ground_state": ["The learned potential PET-OMat, first guess at the structure, which DFT may not use (20 atoms): 20 s on 4 vCPUs (Intel Xeon).", "Our DFT code, r²SCAN+U single point, 10 runs (20 atoms, 48 k-points): from 11 s (light settings) to 26 s (spin-polarised, light settings) on 4 vCPUs (AMD EPYC), summing to 3.2 min.", "Our DFT code, r²SCAN+U single point, 24 runs (spin-polarised): from 10 s (20 atoms, 64 k-points, light settings) to 1.8 min (40 atoms, 128 k-points) on 16 vCPUs (AMD EPYC), summing to 9.0 min.", "Our DFT code, r²SCAN+U search for the lowest filling of the orbitals (20 atoms, 12 k-points, spin-polarised, light settings): 2.2 min on 4 vCPUs (AMD EPYC).", "Our DFT code, r²SCAN+U search for the lowest filling of the orbitals (40 atoms, 8 k-points, spin-polarised, light settings): 25 s on 16 vCPUs (AMD EPYC).", "Our DFT code, r²SCAN+U relaxation, 4 runs (spin-polarised): from 13 s (20 atoms, 48 k-points, 6 steps) to 44 s (40 atoms, 24 k-points, 6 steps) on 16 vCPUs (AMD EPYC), summing to 2.0 min.", "Our DFT code, r²SCAN+U single point with band energies, 3 runs (40 atoms, 128 k-points, spin-polarised): from 70 s (bands at 15 k-points) to 2.3 min (bands at 125 k-points) on 16 vCPUs (AMD EPYC), summing to 5.0 min.", "Together these used 4.8 vCPU-hours."]}}